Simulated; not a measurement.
{"formula": "BiCm3Ru4O14", "space_group": "C2", "property": "Mössbauer parameters", "of": {"nucleus": "99Ru"}, "method": {"name": "r²SCAN", "program": "dft", "known_error": "In our tests its isomer shifts missed 11 measured ones by 0.06 mm/s on average, of a range of 1.9."}, "notes": ["The parameters are for atoms at rest. Velocities are for the γ ray of 89.4 keV. The coupling is eQVzz, for the excited level's tabulated quadrupole moment Q of +231 mb (Stone, IAEA, INDC(NDS)-0833, 2021). A site's number counts its element's sites in the structure's order.", "The hyperfine field rests on the calculated magnetic order, leaves out its orbital and dipolar parts, which can be as large, and isn't given as a value. In our tests on two oxides, with parallel spins, it was 0.9 and 2.9 times the measured one.", "The isomer shift is against Ru metal, from the density at the nucleus by a straight line that is fitted to the measured shifts of 11 sites. Four of those are complex ions, which we calculated in salts of our own choice. We haven't compared this nucleus's calculated couplings with measured ones.", "Spin–orbit coupling is left out, which can move the gradients at and beside Bi and Cm. In our tests it moved some heavy elements' by next to nothing, and Bi's in Bi₂Se₃ by over half.", "The gradients are those of the magnetic state, whose order, uneven filling of the orbitals or slight distortion can give a site a gradient or an asymmetry that the structure's symmetry forbids.", "The gradient at Ru depends on how its open d shell is filled, which spin–orbit coupling, left out here, can change. In our tests on four salts of Fe with nearly degenerate d orbitals, the splittings were mostly 1.6 to 3 times too large.", "The remaining notes are on the crystal's structure and ground state.", "Nearly all the compounds of Cm from which the hull is built are copies of like elements' compounds, so a missing competing phase is likelier than usual.", "The magnetic orders were compared without spin–orbit coupling, which is strong on Ru, and can change which is lowest.", "r²SCAN can choose the wrong magnetic order, or give one to a crystal that really has none."], "caution": "The crystal's structure or ground state is in some doubt; see the notes after the results.", "structure": {"cell": {"a": 12.625, "b": 7.329, "c": 7.298, "beta": 124.98}, "sites": [["Bi", "2a", 0, 0, 0], ["Cm", "2b", 0, 0.9751, 0.5], ["Cm", "4c", 0.2458, 0.7282, 0.9994], ["Ru", "2a", 0, 0.4816, 0], ["Ru", "2b", 0, 0.4762, 0.5], ["Ru", "4c", 0.2492, 0.7272, 0.497], ["O", "4c", 0.0809, 0.4779, 0.8307], ["O", "4c", 0.1231, 0.2704, 0.1693], ["O", "4c", 0.1253, 0.272, 0.5825], ["O", "4c", 0.1248, 0.6862, 0.5831], ["O", "4c", 0.1256, 0.9828, 0.8745], ["O", "4c", 0.1271, 0.6791, 0.1713], ["O", "4c", 0.1714, 0.9778, 0.4215]], "relaxed_in": "r²SCAN", "starting_structure": "a guess, made by putting other elements into another crystal's structure, with its cell estimated from like compounds, by learned potentials and a fit to DFT's volumes"}, "values": {"sites": {"Ru1": {"isomer_shift_mm_per_s": -0.3, "quadrupole_coupling_mm_per_s": -1.27, "Vzz_1e21_V_per_m2": -16.4, "asymmetry": 0.13, "Vzz_axis": "at 59° to its shortest bond (to O)", "contact_hyperfine_field_T": null}, "Ru2": {"isomer_shift_mm_per_s": -0.31, "quadrupole_coupling_mm_per_s": -1.31, "Vzz_1e21_V_per_m2": -16.9, "asymmetry": 0.07, "Vzz_axis": "at 60° to its shortest bond (to O)", "contact_hyperfine_field_T": null}, "Ru3": {"isomer_shift_mm_per_s": -0.31, "quadrupole_coupling_mm_per_s": -1.27, "Vzz_1e21_V_per_m2": -16.3, "asymmetry": 0.17, "Vzz_axis": "at 58° to its shortest bond (to O)", "contact_hyperfine_field_T": null}}, "mean_isomer_shift_mm_per_s": -0.31}, "ground_state": {"method": "r²SCAN", "program": "dft", "energy_above_hull_meV_per_atom": 10, "magnetic_order": "antiferromagnetic"}, "notes_on_the_results": {"notes": ["At Ru1 the calculation gives a contact hyperfine field of size 35.9 T.", "At Ru2 the calculation gives a contact hyperfine field of size 38.1 T.", "At Ru3 the calculation gives a contact hyperfine field of size 36.6 T.", "By Löwdin's projections, Ru1's d orbitals hold 6.19 electrons, and dxy + dx²−y² − (dxz + dyz)/2 − dz² is −0.62, with z along the axis of Vzz; Ru2's d orbitals hold 6.17 electrons, and dxy + dx²−y² − (dxz + dyz)/2 − dz² is −0.66, with z along the axis of Vzz; Ru3's d orbitals hold 6.18 electrons, and dxy + dx²−y² − (dxz + dyz)/2 − dz² is −0.62, with z along the axis of Vzz. These counts move charge from anions to cations, so they compare only between sites with like neighbours, and to about 0.03 electron. A positive imbalance makes Vzz more positive, but uneven p orbitals, which aren't counted, often outweigh it.", "The remaining notes are on the crystal's structure and ground state.", "The crystal's relaxation began in space group R-3m with 22 atoms in the primitive cell, and didn't keep that symmetry.", "The ground state's band edges weren't searched for again with spin–orbit coupling, so its gap with that may be too wide.", "Without a U, the gap in r²SCAN of a compound with moments on an open d shell can be several times too narrow."]}, "run_times": {"this_property": ["r²SCAN single point with electric field gradients (44 atoms, 216 k-points, spin-polarised): 11 min on 16 vCPUs (Intel Xeon).", "r²SCAN single point (44 atoms, 216 k-points, spin-polarised): 11 min on 16 vCPUs (Intel Xeon).", "Together these used 5.9 vCPU-hours."]}}